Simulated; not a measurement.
{"series": "Al in place of Zn at the dislocations of ZnO", "what_changes": "the dislocation", "about": "These values are gathered from the members' own records, and the series may have further members that aren't given here. A pair of members is compared in the methods that have both. The methods disagree on it if two put it in opposite orders, each by more than any stated margin, and it's otherwise too close to tell if one is within that margin. Signs are counted likewise. A percentage is null where the mean size is within the margin. Agreement between methods doesn't show that they're right.", "quantities": [{"quantity": "the binding energy at the best place found, with the Fermi level at mid-gap unless a note says otherwise, in eV (positive for attraction)", "methods_and_checks": ["Plane-wave PAW DFT, on periodic arrays of dislocations 1 to 4 nm apart. r²SCAN relaxed the structures, and the other methods are single points. This kind of calculation missed its small check against measurements. In Si, r²SCAN binds neutral O 44% and neutral B 90% more strongly than measured, and neutral Au 53% more weakly, though measurements average over sites. A weaker check of sites, mostly against images of nitride alloys, passed with 9 of 10: in eight cases in GaN, AlN and diamond (four from one experiment) r²SCAN puts the solute on the observed side of the core, as its size alone would, and in GaN it picks the dislocation that gathers more Al, but not the one that gathers more Mg. Binding energies in other hosts, and the charge levels, are unchecked."], "members": [{"member": "perfect basal screw dislocation (shuffle set)", "note": "Its charge is +1 at the core and +1 in the perfect crystal.", "r²SCAN": 0.03, "HSE06": 0.04, "dielectric-dependent r²SCAN hybrid": 0.04}, {"member": "threading edge (a-type) dislocation (8 ring)", "note": "Its charge is +1 at the core and +1 in the perfect crystal.", "r²SCAN": 0.38, "HSE06": 0.44, "dielectric-dependent r²SCAN hybrid": 0.46}, {"member": "threading screw (c-type) dislocation", "note": "Its charge is +1 at the core and +1 in the perfect crystal.", "r²SCAN": 0.22, "HSE06": 0.3, "dielectric-dependent r²SCAN hybrid": 0.3}, {"member": "threading mixed (a+c) dislocation", "note": "Its charge is +1 at the core and +1 in the perfect crystal. Its record lists doubts.", "r²SCAN": 0.42, "HSE06": 0.49, "dielectric-dependent r²SCAN hybrid": 0.51}], "agreement": {"margin": 0.03, "all methods": {"on_each_member's_sign": {"agree": 3, "disagree": 0, "too_close_to_tell": 1}, "on_each_pair's_order": {"agree": 6, "disagree": 0}}, "HSE06 against r²SCAN": {"on_each_member's_sign": {"agree": 3, "disagree": 0, "too_close_to_tell": 1}, "on_each_pair's_order": {"agree": 6, "disagree": 0}, "mean_difference": 0.055, "mean_absolute_difference_as_percent_of_the_mean_size": 21.0, "mean_absolute_difference_in_changes_between_members_as_percent_of_their_mean_size": 16.5}, "dielectric-dependent r²SCAN hybrid against r²SCAN": {"on_each_member's_sign": {"agree": 3, "disagree": 0, "too_close_to_tell": 1}, "on_each_pair's_order": {"agree": 6, "disagree": 0}, "mean_difference": 0.065, "mean_absolute_difference_as_percent_of_the_mean_size": 24.8, "mean_absolute_difference_in_changes_between_members_as_percent_of_their_mean_size": 18.0}}}]}